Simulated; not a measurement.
{"formula": "SiC", "space_group": "P6_3mc", "property": "point defect", "of": {"defect": "B on C's site", "site": ["C", "2b", "1/3", "2/3", 0.2186]}, "method": {"name": "r²SCAN supercell at one k-point, searched from several starting structures in PBEsol, corrected for its size, and set against HSE06's band edges, with the energies of the states that are stable or nearly so from a larger supercell of 304 atoms", "program": "VASP 6.6.1, with our DFT code for the band edges and the permittivity, and pydefect 0.10.1 for the correction", "known_error": "Twenty-four acceptors' levels were 0.26 eV from measured ones on average, and mostly too deep; formation energies were 0.5 eV off for Schottky and Frenkel pairs, nearly all in halides, and a like calculation of neutral oxygen vacancies was 0.8 eV off; those tests had no larger supercell, with which 21 acceptors' error fell from 0.22 to 0.16 eV."}, "notes": ["The remaining notes are on the crystal's structure and ground state.", "The gap in r²SCAN is typically 20 to 30% too narrow, by our tests."], "caution": "The crystal's structure or ground state is in some doubt; see the notes after the results.", "structure": {"cell": {"a": 3.079, "c": 20.137}, "sites": [["Si", "2a", 0, 0, 0], ["Si", "2b", "1/3", "2/3", 0.1249], ["Si", "2b", "1/3", "2/3", 0.3751], ["Si", "2b", "1/3", "2/3", 0.75], ["C", "2a", 0, 0, 0.0938], ["C", "2b", "1/3", "2/3", 0.2186], ["C", "2b", "1/3", "2/3", 0.4688], ["C", "2b", "1/3", "2/3", 0.844]], "relaxed_in": "r²SCAN", "starting_structure": "a measured one from the Crystallography Open Database"}, "values": {"host_band_gap_eV": 2.66, "stable_charges": [1, 0, -1], "transition_levels": [{"charges": "+1/0", "above_valence_band_eV": 0.38, "below_conduction_band_eV": 2.28}, {"charges": "0/-1", "above_valence_band_eV": 0.9, "below_conduction_band_eV": 1.76}], "formation_energy_with_fermi_level_at_valence_band_top_eV": {"+1": 1.66, "0": 2.04, "-1": 2.94}, "formation_energy_with_fermi_level_in_mid_gap_eV": 1.61, "growth_for_these_energies": {"favours_the_defect": "most", "chemical_potentials_from_elements_at_0_K_eV": {"B": -0.06, "C": -0.6}, "in_equilibrium_with": ["elemental Si", "solid SiB₃ from the Materials Project"]}, "unpaired_electrons": {"+1": 0, "0": 1, "-1": 0}, "capture_of_a_carrier": {"charge_before": 0, "captures": "electron", "zero_phonon_line_eV": 1.76, "relaxation_energy_eV": 0.33, "mean_phonon_energy_meV": 93, "huang_rhys_factor": 3.5, "classical_barrier_to_nonradiative_capture_eV": 1.55, "emission_peak_if_radiative_eV": 1.43, "emission_width_at_300_K_eV": 0.42}}, "measured": ["Measured on SiC (6H, P63mc): defect level above the valence band 698 meV, or 0.698 eV (for B, acceptor, hexagonal-like site, photoluminescence).", "Measured on SiC (4H, P63mc): defect level above the valence band 330 meV (for B, acceptor, average).", "Measured on SiC (4H, P63mc): defect level above the valence band 0.3 eV (for B, acceptor).", "Measured on SiC (phase not stated): defect level above the valence band 0.35 eV (for B, shallow boron acceptor).", "Measured on SiC (4H, P63mc): defect level above the valence band 285 meV, or 0.285 eV (for B, shallow acceptor).", "Measured on SiC (6H, P63mc): defect level above the valence band 390 meV (for B, 300 K, acceptor)."], "ground_state": {"method": "r²SCAN", "program": "our DFT code", "energy_above_hull_meV_per_atom": 0, "magnetic_order": "none"}, "notes_on_the_results": {"notes": ["Charges from +1 to −1 were calculated, in a supercell of 144 atoms whose images lie 9.2 Å apart. There, at one mean-value k-point, away from Γ, VASP relaxed 27 defect structures with PBEsol, and then, with r²SCAN, the best at each charge that the defect held. A relaxation stops, often at its first step in the second functional, once it is predicted to gain under 4 meV more in the first or 8 meV in the second, and that gain is counted. One that runs out of steps may have up to 50 meV left. The size correction (after Kumagai and Oba) uses a static permittivity of 9.8 to 10.1 by axis. Each of three sites of C had its own search through the charges. The numbers here are for the site C2, on which the defect costs least in r²SCAN, to within 0.05 eV, at a charge of 0. Of the four sites that C has, only three were calculated.", "Aligned by the mean electrostatic potential, HSE06's valence-band top lies 0.49 eV below r²SCAN's, and its conduction-band bottom 0.02 eV above r²SCAN's, whose gap is 2.14 eV with the supercell's settings. Unless it is said below, a deep level stays put while those edges move, so its depth changes by that edge's shift.", "With r²SCAN, VASP also relaxed the states that are stable or nearly so in a larger supercell, of 304 atoms whose images lie 13.4 Å apart, and corrected them likewise. That changed their energies by +0.15 eV at +1, +0.12 eV at 0, +0.21 eV at 0 with the hole trapped and −0.06 eV at −1. The results include those changes, while the structures, the relaxation that follows a capture and any other state's energy are the first cell's. Counting from the valence-band top, the first cell alone gave (+1/0) at 0.41 eV; (0/−1) at 1.08 eV. A still larger cell might move (0/−1) by up to as much again, either way.", "At a charge of −1, it has 4 Si at 1.91 Å, where C had 4 Si at 1.89 Å. At a charge of 0, with one unpaired electron, it has 4 Si at 1.92 to 1.98 Å, where C had 4 Si at 1.89 Å. At a charge of +1, it has 4 Si at 1.93 to 2.05 Å, where C had 4 Si at 1.89 Å.", "At a charge of 0 the defect can capture an electron from the conduction-band bottom, which frees 1.76 eV. The atoms then move, by 0.7 amu^½ Å in mass-weighted distance, and give 0.33 eV to phonons, so the emission peaks at 1.43 eV. Of that relaxation, 0.06 eV is the correction for the cell's size, mostly for the ions' polarisation beyond it. The motion and its forces are only those within the cell. By the forces that set off that motion, the phonons' mean energy is 93 meV, and so the Huang–Rhys factor is 3.5. That makes the band 0.41 eV wide at half its height in the cold, and 0.42 eV at 300 K. The two states' parabolas cross 1.5 eV up, which is the classical barrier to capture without light. Any error in HSE06's gap passes into these energies. Stiff modes rule the phonons' mean energy, so the Huang–Rhys factor is a lower bound. In our tests in GaN, this method's emission peaks were 0.15 to 0.9 eV too low.", "The levels on the other sites are only for information, and are from r²SCAN's energies in the first supercell, counted from HSE06's valence-band top. On C3 it costs 0.09 eV more in mid-gap, and has (+1/0) at 0.41 eV; (0/−1) at 1.11 eV. On C4 it costs 0.10 eV more in mid-gap, and has (+1/0) at 0.42 eV; (0/−1) at 1.13 eV.", "The level (+1/0) lies inside r²SCAN's own valence band, and would leave the gap if it moved with that edge to HSE06's. Only the nearest neighbours are listed, so longer bonds may be left out. An element's sites are numbered in the order in which the structure lists them. HSE06 often makes so wide a gap too narrow, by a few tenths of an eV or, in the widest, by over 2 eV, so levels may lie further from one edge or both than is given, and one just inside the true gap may be missed. The edges' error also passes into the formation energies of charged states, and of those with a shallow or localised carrier.", "The remaining notes are on the crystal's structure and ground state.", "One structure of this formula that might lie lower, SiC (a second form in space group R3m, with 98 atoms in its primitive cell), went uncalculated, so the energy above the hull may be too low."]}, "run_times": {"this_property": ["Our DFT code, r²SCAN single point (16 atoms, 128 k-points): 8 s on 4 vCPUs (AMD EPYC).", "Our DFT code, HSE06 single point (16 atoms, 128 k-points): 29 s on 16 vCPUs (AMD EPYC).", "Our DFT code, r²SCAN single point with band energies (16 atoms, 200 k-points, bands at 4 k-points): 8 s on 4 vCPUs (AMD EPYC).", "Our DFT code, r²SCAN DFPT Γ-point phonons, permittivity and Born charges with their ground state (16 atoms, 128 k-points, further k-points of its own for the field's response): 30 s on 16 vCPUs (AMD EPYC).", "pydefect, finite-size charge corrections, 47 runs: 2 to 8 s each on 4 vCPUs (AMD EPYC), summing to 2.6 min.", "Its runs, timed or not, include those on the perfect crystal, and any on an element, but not those behind its hull of competing phases."]}}